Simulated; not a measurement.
{"formula": "Ta5GaP2", "space_group": "I4/mcm", "property": "relaxed structure and formation energy", "method": {"name": "r²SCAN", "program": "dft", "known_error": "On compounds other than oxides and halides in our tests, it missed measured formation enthalpies by 0.06 eV per atom and volumes by 1.6% on average. Its competing phases and elements may have used any of our builds. Put on one zero, their energies agreed within 0.13 meV per atom in nine of ten, but about one magnetic run in fifty ended in another state."}, "notes": ["A learned potential took the relaxation's first steps, and DFT finished it. No distortion of lower symmetry was looked for, except any that an order of spins or orbitals brings, so the crystal may be unstable against one.", "The values with spin–orbit coupling rest on a further run, with no atom moved. All the others leave it out.", "The hull is built from a list of measured and predicted phases of these elements, in the same method. Most of those were relaxed by a learned potential and then loosely by DFT, which in a few left the potential's cell as it was.", "In our tests the cohesive energies of 22 transition metals missed by 0.4 eV per atom on average, and a compound carries its elements' errors in proportion.", "The states at the Fermi level are averaged over about 0.1 eV.", "A label such as Ta1 counts that element's sites, in the structure's order.", "Our list of phases has no other structure of this formula, so none was compared."], "values": {"formation_energy_eV_per_atom": -0.689, "energy_above_hull_meV_per_atom": 13, "cohesive_energy_eV_per_atom": 6.86, "band_gap_eV": 0.0, "states_at_fermi_level_per_eV_per_atom": 0.43, "unenhanced_sommerfeld_coefficient_mJ_per_K2_per_mol_of_atoms": 1.01, "density_g_per_cm3": 13.72, "volume_Å3_per_atom": 15.68, "magnetic_order": "none", "formation_energy_with_spin_orbit_eV_per_atom": -0.695, "band_gap_with_spin_orbit_eV": 0.0, "states_at_fermi_level_with_spin_orbit_per_eV_per_atom": 0.43, "dimensions_of_bonding": 3, "is_polar": false, "nearest_neighbours_Å": {"Ta–P": 2.54, "Ta–Ga": 2.77}, "neighbours": {"Ta1": "4 P at 2.54 Å, 2 Ga at 2.89 Å and 8 Ta at 3.00 Å", "Ta2": "3 P (1 at 2.54 and 2 at 2.58 Å), 2 Ga at 2.77 Å and 11 Ta at 2.91 to 3.52 Å", "Ga": "10 Ta (8 at 2.77 and 2 at 2.89 Å)", "P": "8 Ta (4 at 2.54 and 4 at 2.58 Å) and 1 P at 2.61 Å"}, "lowest_mixture_of_other_formulas": [{"formula": "Ta2P", "space_group": "Pnnm", "share_of_atoms": 0.562, "formation_energy_eV_per_atom": -0.817, "structure_is_from": "the Materials Project"}, {"formula": "Ta3Ga2", "space_group": "P4/mbm", "share_of_atoms": 0.312, "formation_energy_eV_per_atom": -0.364, "structure_is_from": "the Materials Project"}, {"formula": "TaP", "space_group": "I4_1md", "share_of_atoms": 0.125, "formation_energy_eV_per_atom": -1.028, "structure_is_from": "the Materials Project"}], "energy_above_that_mixture_meV_per_atom": 13}, "structure": {"cell": {"a": 6.584, "c": 11.579}, "sites": [["Ta", "4c", 0, 0, 0], ["Ta", "16l", 0.1562, 0.6562, 0.1455], ["Ga", "4a", 0, 0, 0.25], ["P", "8h", 0.36, 0.86, 0]], "relaxed_in": "r²SCAN", "before_relaxation": {"source": "a guess, made by putting other elements into another crystal's structure, and relaxing or resizing it with learned potentials", "space_group": "I4/mcm", "cell": {"a": 6.543, "c": 11.694}, "sites": [["Ta", "4c", 0, 0, 0], ["Ta", "16l", 0.1591, 0.6591, 0.1461], ["Ga", "4a", 0, 0, 0.25], ["P", "8h", 0.3624, 0.8624, 0]]}}, "notes_on_the_results": {"notes": ["Through its 4 P, Ta1 shares edges with 8 Ta, and corners with 12 Ta (Ta–P–Ta 133 to 136°). Through its 3 P, Ta2 shares a face with 1 Ta, edges with 4 Ta, and corners with 10 Ta (Ta–P–Ta 87 to 144°). That count leaves out Ga.", "The formation energy is relative to bcc Ta, α-Ga and black P (measured enthalpies usually start from red P or else from white P, which lies higher).", "The relaxed crystal is itself among the listed phases, one built by analogy with a form of Ta₅GaB₂.", "No lower state came from starting with parallel spins."]}, "run_times": {"relaxation_and_ground_state": ["The learned potential PET-MAD, first guess at the structure, which DFT may not use (16 atoms): 11 s on 4 vCPUs (AMD EPYC).", "r²SCAN single point, 4 runs (16 atoms): from 10 s (147 k-points, light settings) to 19 s (147 k-points, spin-polarised, light settings) on 4 vCPUs (AMD EPYC), summing to 59 s.", "r²SCAN single point (16 atoms, 432 k-points): 8 s on 16 vCPUs (AMD EPYC).", "r²SCAN relaxation, 2 runs (16 atoms): 12 s (144 k-points, 7 steps) and 13 s (432 k-points, 4 steps) on 16 vCPUs (AMD EPYC).", "r²SCAN single point with band energies (16 atoms, 200 k-points, bands at 90 k-points): 13 s on 16 vCPUs (AMD EPYC).", "r²SCAN single point with density of states (16 atoms, 75 k-points, 600-point k-mesh for the density of states): 10 s on 16 vCPUs (AMD EPYC).", "r²SCAN+SOC single point with density of states (16 atoms, 75 k-points, 600-point k-mesh for the density of states): 24 s on 16 vCPUs (AMD EPYC).", "Together these used 26 vCPU-minutes."]}}